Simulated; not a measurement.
{"formula": "Na2AgPaS4", "space_group": "P2/m", "property": "electric field gradients and quadrupole couplings", "method": {"name": "r²SCAN", "program": "dft", "known_error": "In our tests on 74 crystals, 83 quadrupole couplings of various elements lay typically 10% from the measured ones, and within 25% four times in five, though small ones can be far off."}, "notes": ["The gradients are for atoms at rest. Vzz is the tensor's principal value of largest size. A coupling is the size of eQVzz/h, for the isotope's tabulated quadrupole moment Q (Stone, IAEA, INDC(NDS)-0833, 2021). A site's number counts its element's sites in the structure's order. The gradients are calculated with harder PAW data than usual, which can change the gradients at elements other than Pa by about a tenth.", "Spin–orbit coupling is left out, which can move the gradients at and beside Pa. In our tests it moved some heavy elements' by next to nothing, and Bi's in Bi₂Se₃ by over half.", "The remaining notes are on the crystal's structure and ground state.", "Few compounds of Pa have been made, so a missing competing phase is likelier than usual.", "r²SCAN puts Cu's and Ag's filled d levels too high, so such a compound's gap is typically 0.6 to 1.1 eV too narrow, and can close.", "With spin–orbit coupling a gap in r²SCAN is usually too narrow, so it needn't be nearer the real one than the gap without."], "caution": "Some of these results are doubtful; see the notes after them.", "values": {"sites": {"Na1": {"Vzz_1e21_V_per_m2": -0.45, "asymmetry": 0.19, "isotope": "23Na", "quadrupole_coupling_size_MHz": 1.14, "highest_NQR_line_MHz": 0.573}, "Na2": {"Vzz_1e21_V_per_m2": -0.38, "asymmetry": 0.91, "isotope": "23Na", "quadrupole_coupling_size_MHz": 0.962, "highest_NQR_line_MHz": 0.544}, "Ag": {"Vzz_1e21_V_per_m2": -2.22, "asymmetry": 0.74}, "Pa": {"Vzz_1e21_V_per_m2": 26.2, "asymmetry": 0.96, "Vzz_axis": "at 82° to its shortest bond (to S)"}, "S1": {"Vzz_1e21_V_per_m2": -2.88, "asymmetry": 0.14, "isotope": "33S", "quadrupole_coupling_size_MHz": 4.84, "highest_NQR_line_MHz": 2.43}, "S2": {"Vzz_1e21_V_per_m2": -0.25, "asymmetry": 0.71, "isotope": "33S", "quadrupole_coupling_size_MHz": 0.419, "highest_NQR_line_MHz": 0.227}}}, "structure": {"cell": {"a": 6.537, "b": 4.066, "c": 6.993, "beta": 108.13}, "sites": [["Na", "1a", 0, 0, 0], ["Na", "1e", 0.5, 0.5, 0], ["Ag", "1f", 0, 0.5, 0.5], ["Pa", "1g", 0.5, 0, 0.5], ["S", "2m", 0.2631, 0, 0.7317], ["S", "2n", 0.2683, 0.5, 0.2741]], "relaxed_in": "r²SCAN", "starting_structure": "a calculated one from the Alexandria database"}, "ground_state": {"method": "r²SCAN", "program": "dft", "energy_above_hull_meV_per_atom": 28, "magnetic_order": "none"}, "notes_on_the_results": {"notes": ["Where the asymmetry is near 1, Vzz's sign and axis say little."]}, "run_times": {"this_property": ["r²SCAN single point with electric field gradients (8 atoms, 240 k-points, 800 eV cutoff): 78 s on 4 vCPUs (Intel Xeon)."]}}